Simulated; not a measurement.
{"formula": "Ca9O2F14", "space_group": "P-3", "property": "electronic permittivity and Born charges", "method": {"name": "HSE06 perturbation theory, with the ions held, on the structure from r²SCAN", "program": "dft", "known_error": "In our tests of HSE06 on 19 crystals without moments, the electronic permittivity was typically 2% from the measured one, and at worst 35% too low."}, "notes": ["The indices and the reflectance, at normal incidence, hold well below the gap and above the vibrations, and the polarisability is by Clausius and Mossotti's relation. A single permittivity is a mean over directions, and the single index and the reflectance follow from the mean electronic permittivity. The principal indices are listed lowest first, and the birefringence is their spread.", "Tensors have x along a and y in the plane of a and b, and a Born tensor is that of the atom at its site's listed position, with a row for each direction of the field. An element's sites are numbered in the structure's order.", "The structure's stability wasn't tested in HSE06.", "The remaining notes are on the crystal's structure and ground state.", "The gap of a halide in r²SCAN is typically 25 to 35% too narrow, by our tests."], "values": {"electronic_permittivity": 2.19, "refractive_index": 1.48, "principal_refractive_indices": [1.477, 1.477, 1.484], "birefringence": 0.007, "reflectance_below_the_gap": 0.037, "electronic_polarisability_Å3_per_formula_unit": 24.6, "electronic_permittivity_tensor": [[2.18, 0, 0], [0, 2.18, 0], [0, 0, 2.2]], "born_charges_e": [{"site": "Ca1", "mean": 2.33, "tensor": [[2.33, 0.02, 0], [-0.02, 2.33, 0], [0, 0, 2.35]]}, {"site": "Ca2", "mean": 2.24, "tensor": [[2.17, -0.01, 0], [0.01, 2.17, 0], [0, 0, 2.37]]}, {"site": "Ca3", "mean": 2.28, "tensor": [[2.09, 0.14, -0.13], [0.14, 2.51, -0.1], [-0.14, -0.1, 2.25]]}, {"site": "O", "mean": -2.03, "tensor": [[-2.01, 0, 0], [0, -2.01, 0], [0, 0, -2.08]]}, {"site": "F1", "mean": -1.17, "tensor": [[-1.18, -0.03, 0], [0.03, -1.18, 0], [0, 0, -1.15]]}, {"site": "F2", "mean": -1.16, "tensor": [[-1.18, 0, -0.15], [0.01, -1.13, -0.09], [-0.2, -0.08, -1.18]]}, {"site": "F3", "mean": -1.19, "tensor": [[-1.36, 0.09, 0.06], [0.06, -1.03, 0.04], [0.04, 0.03, -1.17]]}]}, "structure": {"cell": {"a": 6.71, "c": 9.316}, "sites": [["Ca", "1a", 0, 0, 0], ["Ca", "2d", "1/3", "2/3", 0.0259], ["Ca", "6g", 0.0464, 0.3489, 0.3385], ["O", "2d", "1/3", "2/3", 0.2572], ["F", "2c", 0, 0, 0.2553], ["F", "6g", 0.043, 0.6878, 0.9088], ["F", "6g", 0.0613, 0.3761, 0.5901]], "relaxed_in": "r²SCAN", "starting_structure": "a calculated one from the Alexandria database"}, "ground_state": {"method": "r²SCAN", "program": "dft", "energy_above_hull_meV_per_atom": 44, "magnetic_order": "none"}, "run_times": {"this_property": ["HSE06 single point (25 atoms, 9 k-points): 23 s on 16 vCPUs (Intel Xeon).", "HSE06 DFPT permittivity and Born charges with their ground state (25 atoms, 9 k-points, further k-points of its own for the field's response): 32 s on 16 vCPUs (AMD EPYC).", "Together these used 15 vCPU-minutes."]}}